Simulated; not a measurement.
{"formula": "Sc3Zr3MnTe2", "space_group": "P-62m", "property": "Bader charges", "method": {"name": "r²SCAN, with Bader's analysis of the density", "program": "our DFT code", "known_error": "In our tests on over 100 crystals, our DFT code's and VASP's mean charges of an element differed by 0.01 e in the median, and by about 0.3 e at most, in perchlorates, where our DFT code's match a calculation with all the electrons."}, "notes": ["A Bader charge is not an oxidation state: in a salt it's usually smaller, and in an alloy it also counts how the atoms share the space.", "Our own script averages the atoms' charges, and gives any maximum of the density on a bond between two like atoms of a non-metal or metalloid to those atoms.", "Electrons between the atoms, as in an electride, count as an atom's unless the density has a maximum there.", "The values leave out spin–orbit coupling.", "The remaining notes are on the crystal's structure and ground state.", "r²SCAN can give a metal moments that are too large, or that the real one lacks, and can choose the wrong order."], "structure": {"cell": {"a": 7.732, "c": 3.878}, "sites": [["Sc", "3f", 0.3966, 0, 0], ["Zr", "3g", 0.7645, 0, 0.5], ["Mn", "1a", 0, 0, 0], ["Te", "2d", "1/3", "2/3", 0.5]], "relaxed_in": "r²SCAN", "starting_structure": "a calculated one from the Open Quantum Materials Database"}, "values": {"mean_charges_e": {"Sc": 1.32, "Zr": 0.6, "Mn": -2.28, "Te": -1.75}, "mean_basin_volumes_Å3": {"Sc": 13.6, "Zr": 21.0, "Mn": 26.5, "Te": 35.2}}, "ground_state": {"method": "r²SCAN", "program": "our DFT code", "energy_above_hull_meV_per_atom": 19, "magnetic_order": "ferromagnetic"}, "run_times": {"this_property": ["Our DFT code, r²SCAN single point with Bader charges (9 atoms, 624 k-points, spin-polarised): 2.7 min on 4 vCPUs (AMD EPYC)."]}}